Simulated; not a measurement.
{"formula": "Sc4CoAg", "space_group": "F-43m", "property": "Bader charges", "method": {"name": "r²SCAN, with Bader's analysis of the density", "program": "our DFT code", "known_error": "In our tests on over 100 crystals, our DFT code's and VASP's mean charges of an element differed by 0.01 e in the median, and by about 0.3 e at most, in perchlorates, where our DFT code's match a calculation with all the electrons."}, "notes": ["Sites are numbered by element in the order of the structure's list, and are given only where an element's atoms differ by 0.05 e or more.", "A Bader charge is not an oxidation state: in a salt it's usually smaller, and in an alloy it also counts how the atoms share the space.", "Our own script averages the atoms' charges, and gives any maximum of the density on a bond between two like atoms of a non-metal or metalloid to those atoms.", "Electrons between the atoms, as in an electride, count as an atom's unless the density has a maximum there.", "The remaining notes are on the crystal's structure and ground state.", "r²SCAN puts the magnetic metals Cr, Fe and Co too low in energy beside many of their compounds, so one that has been made can seem unstable, most of all where that element is among its competing phases."], "caution": "The crystal's structure or ground state is in some doubt; see the notes after the results.", "values": {"mean_charges_e": {"Sc": 1.18, "Co": -2.75, "Ag": -1.66}, "charges_of_unlike_sites_e": {"Sc1": 1.3, "Sc2": 1.07, "Sc3": 1.21}, "mean_basin_volumes_Å3": {"Sc": 14.4, "Co": 29.6, "Ag": 29.1}, "electrons_outside_the_atoms_per_formula_unit": 0.31}, "structure": {"cell": {"a": 12.394}, "sites": [["Sc", "16e", 0.0999, 0.0999, 0.0999], ["Sc", "24f", 0.312, 0, 0], ["Sc", "24g", 0.5632, 0.25, 0.25], ["Co", "16e", 0.8922, 0.8922, 0.8922], ["Ag", "16e", 0.3326, 0.3326, 0.3326]], "relaxed_in": "r²SCAN", "starting_structure": "a calculated one from the Alexandria database"}, "ground_state": {"method": "r²SCAN", "program": "our DFT code", "energy_above_hull_meV_per_atom": 13, "magnetic_order": "ferromagnetic", "kind_of_order_is_decided_in_this_method": false}, "notes_on_the_results": {"notes": ["The density has maxima away from the nuclei, whose 0.31 electrons per formula unit belong to no atom.", "The basins leave out 2% of the cell, where the density is under 0.001 electrons per bohr³ or belongs to no atom.", "The remaining notes are on the crystal's structure and ground state.", "The magnetic order is undecided, since the lowest states are too close to rank with confidence. DFT often gives a metal weak moments that the real one lacks, so this one's may not be real."]}, "run_times": {"this_property": ["Our DFT code, r²SCAN single point with Bader charges (24 atoms, 6×6×6 k-mesh, spin-polarised): 2.6 min on 16 vCPUs (Intel Xeon)."]}}